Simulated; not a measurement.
{"formula": "ScPtAl", "space_group": "Pnma", "property": "Bader charges", "method": {"name": "r²SCAN, with Bader's analysis of the density", "program": "our DFT code", "known_error": "In our tests on over 100 crystals, our DFT code's and VASP's mean charges of an element differed by 0.01 e in the median, and by about 0.3 e at most, in perchlorates, where our DFT code's match a calculation with all the electrons."}, "notes": ["A Bader charge is not an oxidation state: in a salt it's usually smaller, and in an alloy it also counts how the atoms share the space.", "Our own script averages the atoms' charges, and gives any maximum of the density on a bond between two like atoms of a non-metal or metalloid to those atoms.", "Electrons between the atoms, as in an electride, count as an atom's unless the density has a maximum there.", "The values leave out spin–orbit coupling."], "caution": "The crystal's structure or ground state is in some doubt; see the notes after the results.", "values": {"mean_charges_e": {"Sc": 1.63, "Pt": -3.34, "Al": 1.71}, "mean_basin_volumes_Å3": {"Sc": 11.0, "Pt": 33.6, "Al": 7.8}}, "structure": {"cell": {"a": 6.468, "b": 4.301, "c": 7.535}, "sites": [["Sc", "4c", 0.0258, 0.25, 0.1827], ["Pt", "4c", 0.2623, 0.25, 0.8847], ["Al", "4c", 0.1496, 0.25, 0.5621]], "relaxed_in": "r²SCAN", "starting_structure": "a calculated one from the Open Quantum Materials Database"}, "ground_state": {"method": "r²SCAN", "program": "our DFT code", "energy_above_hull_meV_per_atom": 0, "magnetic_order": "none"}, "notes_on_the_results": {"notes": ["The remaining notes are on the crystal's structure and ground state.", "Learned potentials relaxed some other structures of this formula and put them higher, and DFT didn't calculate them, so one may still be lower."]}, "run_times": {"this_property": ["Our DFT code, r²SCAN single point with Bader charges (12 atoms, 420 k-points): 28 s on 4 vCPUs (AMD EPYC)."]}}